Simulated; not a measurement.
{"formula": "K2ZrSi3O9", "space_group": "P6_3/m", "property": "point defect", "of": {"defect": "Al on Zr's site"}, "method": {"name": "r²SCAN supercell at one k-point, searched from several starting structures in PBEsol, corrected for its size, and set against HSE06's band edges", "program": "VASP 6.6.1, with our DFT code for the band edges and the permittivity, and pydefect 0.10.1 for the correction", "known_error": "Twenty-four acceptors' levels were 0.26 eV from measured ones on average, and mostly too deep, and localised holes were up to 0.8 eV too deep; formation energies were 0.5 eV off for Schottky and Frenkel pairs, nearly all in halides, and a like calculation of neutral oxygen vacancies was 0.8 eV off."}, "notes": ["Charges from +3 to −1 were calculated, in a supercell of 90 atoms whose images lie 10.2 Å apart. There, at one mean-value k-point, away from Γ, VASP relaxed 18 defect structures with PBEsol, and then, with r²SCAN, the best at each charge that the defect held. A relaxation stops, often at its first step in the second functional, once it is predicted to gain under 4 meV more in the first or 8 meV in the second, and that gain is counted. One that runs out of steps may have up to 50 meV left. The size correction (after Kumagai and Oba) uses a static permittivity of 8.8 to 9.4 by axis.", "The remaining notes are on the crystal's structure and ground state.", "The gap in r²SCAN is typically 20 to 30% too narrow, by our tests."], "caution": "Some of these results are doubtful; see the notes after them.", "structure": {"cell": {"a": 6.927, "c": 10.242}, "sites": [["K", "4f", "1/3", "2/3", 0.0547], ["Zr", "2b", 0, 0, 0], ["Si", "6h", 0.3859, 0.1241, 0.25], ["O", "6h", 0.4841, 0.3949, 0.25], ["O", "12i", 0.0161, 0.7611, 0.6167]], "relaxed_in": "r²SCAN", "starting_structure": "a measured one from the Crystallography Open Database"}, "values": {"host_band_gap_eV": 6.68, "stable_charges": [0, -1], "further_charges_may_be_stable": true, "transition_levels": [{"charges": "0/-1", "above_valence_band_eV": 2.16, "below_conduction_band_eV": 4.52, "kind": "hole localised at the defect"}], "formation_energy_with_fermi_level_at_valence_band_top_eV": {"+2": 2.45, "0": 1.52, "-1": 3.68}, "formation_energy_with_fermi_level_in_mid_gap_eV": 0.34, "growth_for_these_energies": {"favours_the_defect": "most", "chemical_potentials_from_elements_at_0_K_eV": {"Al": -7.21, "Zr": -9.89}, "in_equilibrium_with": ["O₂ gas at 1000 K and 1 bar", "solid K₂Si₂O₅ from the Materials Project", "solid KAlSi₃O₈ from the Materials Project", "solid KAlSiO₄ from the Materials Project"]}, "unpaired_electrons": {"0": 1, "-1": 0}, "capture_of_a_carrier": {"charge_before": 0, "captures": "electron", "zero_phonon_line_eV": 4.52, "relaxation_energy_eV": 1.75, "mean_phonon_energy_meV": 81, "huang_rhys_factor": 21.7, "classical_barrier_to_nonradiative_capture_eV": 1.1, "emission_peak_if_radiative_eV": 2.77, "emission_width_at_300_K_eV": 0.92}}, "ground_state": {"method": "r²SCAN", "program": "our DFT code", "energy_above_hull_meV_per_atom": 0, "magnetic_order": "none"}, "notes_on_the_results": {"notes": ["Aligned by the mean electrostatic potential, HSE06's valence-band top lies 0.81 eV below r²SCAN's, and its conduction-band bottom 0.24 eV above r²SCAN's, whose gap is 5.63 eV with the supercell's settings. Unless it is said below, a deep level stays put while those edges move, so its depth changes by that edge's shift.", "At the level (0/−1) the hole is localised on a pair of O that were 2.74 Å apart. Its energy is taken from the orbital that it empties, in the distorted cell with that orbital filled, since r²SCAN would spread it out, and moves with the valence-band top from r²SCAN to HSE06. It isn't known whether the defect can turn positive, since no starting structure put a second hole into the first one's distortion.", "At a charge of −1, it has 6 O at 1.94 Å, where Zr had 6 O at 2.09 Å. At a charge of 0 the defect has the localised hole. It is shared by two O, which close from 2.74 to 2.26 Å and hold 47% and 43% of its orbital.", "At a charge of 0 the defect can capture an electron from the conduction-band bottom, which frees 4.52 eV. The atoms then move, by 3.7 amu^½ Å in mass-weighted distance, and give 1.75 eV to phonons, so the emission peaks at 2.77 eV. Of that relaxation, 0.45 eV is the correction for the cell's size, mostly for the ions' polarisation beyond it. The motion and its forces are only those within the cell. By the forces that set off that motion, the phonons' mean energy is 81 meV, and so the Huang–Rhys factor is 22. That makes the band 0.88 eV wide at half its height in the cold, and 0.92 eV at 300 K. The two states' parabolas cross 1.1 eV up, which is the classical barrier to capture without light. Any error in HSE06's gap passes into these energies. Stiff modes rule the phonons' mean energy, so the Huang–Rhys factor is a lower bound. The electron is taken from its band's edge, though by this method it first traps itself in this crystal, by 0.80 eV, which would lower the zero-phonon line by as much. In our tests in GaN, this method's emission peaks were 0.15 to 0.9 eV too low.", "At a charge of +1 at least one starting structure didn't settle, or rearranged the whole cell, and is left out. At a charge of +1, r²SCAN's own state would be stable. It is left out, since this method can't put a further hole's energy on the same footing as the trapped first one's, so the defect may well turn positive.", "These further numbers aren't settled. A state at a charge of +1 isn't counted, since this method can't put a further, loosely held hole on the same footing as the trapped first one. If it is counted, then by r²SCAN's own states, at +3, +2, +1, 0 and −1, without the trapped one, (+1/0) lies 0.91 eV above the valence-band top.", "By this method a hole also traps itself in the perfect crystal, by 0.95 eV, so no more than the rest of its depth binds it to the defect.", "O₂ is taken as no richer than at 1000 K and 1 bar, and all else is at 0 K. With the Fermi level less than 3.00 eV below the conduction-band bottom its energy is below zero, so it would form until it had pushed the Fermi level back.", "Only the nearest neighbours are listed, so longer bonds may be left out. HSE06 often makes so wide a gap too narrow, by a few tenths of an eV or, in the widest, by over 2 eV, so levels may lie further from one edge or both than is given, and one just inside the true gap may be missed. The edges' error also passes into the formation energies of charged states, and of those with a shallow or localised carrier."]}, "run_times": {"this_property": ["Our DFT code, r²SCAN single point (30 atoms, 48 k-points): 14 s on 4 vCPUs (Intel Xeon 6975P-C).", "Our DFT code, HSE06 single point with band energies (30 atoms, 18 k-points, bands at 1 k-point): 97 s on 16 vCPUs (Intel Xeon).", "Our DFT code, r²SCAN single point with band energies (30 atoms, 75 k-points, bands at 4 k-points): 9 s on 16 vCPUs (Intel Xeon).", "Our DFT code, r²SCAN DFPT Γ-point phonons, permittivity and Born charges with their ground state (30 atoms, 48 k-points, further k-points of its own for the field's response): 2.6 min on 16 vCPUs (Intel Xeon).", "pydefect, finite-size charge corrections, 25 runs: 2 to 3 s each on 4 vCPUs, summing to 56 s.", "Its runs, timed or not, include those on the perfect crystal, and any on an element, but not those behind its hull of competing phases."]}}